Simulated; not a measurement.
{"material": "amorphous SiO₂/largely crystalline HfO₂ with an oxide layer of 50% Na and 50% Ti", "family": "dipole layers between amorphous silica and largely crystalline hafnia", "design": {"dopant": "Ti", "codopant": "Na", "share": 50}, "added_cations_1e14_per_cm2": {"Na": 3.63, "Ti": 3.63}, "method": "Learned potentials made this structure. NEP89 quenched the two films, and PET-MAD relaxed them, and then, with every mass set to 25 u, melted the middle of the stack at 5000 K, held it at 3200 K for 4.5 ps, cooled it to 1400 K in 9 ps and then to 100 K, and relaxed it. r²SCAN at 500 eV (PAW, Γ point, dipole correction) then relaxed it for up to 12 steps, towards 0.12 eV/Å. Atoms tagged 0 stayed where the potentials put them, and those tagged 2 moved as one body. The undoped stacks' and crystalline oxides' values were calculated beforehand in the DFT code, with the same PAW files. A threshold shift is the vacuum step of a blank, which is the same stack with a layer of HfO₂, less this stack's.", "check_against_measurements": "This method missed its check: for six elements, differences between mean shifts were 0.32 V off, where 0.25 was allowed and predicting no change gives 0.44. That supports a large change's direction, and not its size. The other quantities are unchecked. No measured shift was compared for Na. Measured with Ti alone, in other stacks: about +0.25 V for 1 nm of its oxide (Maeng et al., Applied Physics Letters 96, 082905, 2010).", "limits": "There is no silicon channel, gate metal or fixed charge, and the layer was put at the interface by hand. The potentials have no explicit long-range electrostatics. PET-MAD's energies favour large dipoles more than r²SCAN's do, so it probably exaggerates differences between layers. The slab's free faces can set its gap. The melt's height is fixed by an assumed volume for each oxide, which the added thickness mostly repeats.", "note": "This is one small glass. Its step scatters from glass to glass by 0.6 to 1.2 V, depending on the layer, so only the mean of many is a prediction. A state's shares are as the DFT code divides it among the atoms, and another division would give other shares.", "zero_of_the_shifts": "The blank only adds HfO₂ to HfO₂, which should shift nothing, yet its vacuum step lies 0.26 ± 0.05 V from that of the stack with no layer, for an unknown cause. So the zero of these shifts is unsure by about that much, and those from the blank were mostly more negative than the measured ones.", "threshold_shift_of_all_cells_V": {"mean": -0.97, "standard_error": 0.075, "cells": 127, "mean_from_the_stack_with_no_layer": -0.704}, "r2SCAN": {"vacuum_step_hafnia_less_silica_eV": -0.328, "slab_gap_eV": 3.188, "highest_filled_state_shares": {"O": 0.93, "Si": 0.06, "Hf": 0.0, "Ti": 0.0, "Na": 0.01}, "lowest_empty_state_shares": {"O": 0.19, "Si": 0.01, "Hf": 0.03, "Ti": 0.77, "Na": 0.0}, "threshold_shift_V": -1.53, "largest_force_left_eV_per_angstrom": 0.093, "dopants": {"Na": {"effective_coordination_number": 4.64, "oxygen_bond_angstrom": 2.417, "share_of_its_oxygens_on_Si": 0.71, "share_of_its_oxygens_on_Hf": 0.33}, "Ti": {"effective_coordination_number": 4.48, "oxygen_bond_angstrom": 1.882, "share_of_its_oxygens_on_Si": 0.39, "share_of_its_oxygens_on_Hf": 0.56}}, "Si_O_Si_bridges": 43, "oxygens_on_one_Si": 10, "O_O_bonds": 0}, "structure_from_the_learned_potentials": {"cell_angstrom": [10.5, 10.5, 29.0], "elements": "O O Si O Si O O O O O Si Si O O O O O O O Si O O Si O O O O O Si O O O O Si O Si O Si O O Si O O O Si O O O Si O Si Si Si Si Si O O O O O O O O O Si Si Si Si O Si O Si Hf O O O Hf Hf O O O O O O Hf Hf O O O O O O O O O O O O O O O Hf Hf O O Hf Hf O O Hf Hf O O O Hf O O Hf Hf Hf O Hf O O O O O Hf O O Hf Hf O Hf O O O O Hf Hf O O Hf Hf O Ti O Na O O Na Na O O O Ti Ti Ti O O Na O", "tags": "000100110111100000111011001101010000010101100100101111111100111110000000112212212121222121111221222222112111122221221122112121122211211112121112111111111111111111", "positions_angstrom": [[3.497, 2.172, 6.575], [4.709, 10.22, 8.902], [0.591, 2.062, 8.937], [7.472, 2.626, 9.468], [2.102, 1.363, 6.585], [1.678, 7.81, 5.477], [0.566, 2.186, 10.533], [3.556, 3.288, 11.947], [9.574, 1.588, 8.593], [8.067, 0.721, 10.975], [7.051, 4.069, 10.02], [9.445, 5.324, 11.775], [5.812, 4.1, 11.047], [1.025, 2.388, 5.92], [9.637, 4.157, 6.668], [4.038, 8.484, 6.129], [7.383, 0.137, 8.544], [5.687, 0.768, 6.735], [4.756, 7.692, 11.305], [4.405, 4.607, 11.587], [10.056, 6.381, 10.717], [10.448, 8.305, 9.21], [4.447, 1.021, 9.82], [8.26, 4.62, 10.928], [1.365, 6.654, 7.858], [8.922, 6.267, 8.289], [7.902, 7.919, 10.098], [2.341, 7.71, 10.12], [2.509, 8.99, 6.235], [6.723, 2.212, 13.283], [2.26, 10.498, 5.71], [3.0, 1.127, 10.584], [4.19, 7.248, 8.506], [8.236, 1.189, 9.412], [9.948, 6.637, 5.942], [6.011, 10.142, 7.876], [7.526, 5.428, 6.248], [3.846, 7.085, 10.09], [5.747, 3.474, 6.65], [4.464, 8.043, 14.064], [4.978, 2.168, 7.19], [9.248, 8.543, 14.472], [0.207, 4.265, 11.967], [4.911, 2.234, 8.833], [9.001, 5.64, 6.797], [8.56, 0.302, 15.83], [5.216, 6.1, 6.61], [1.629, 1.094, 8.134], [0.133, 2.642, 12.031], [0.963, 3.523, 8.297], [5.078, 7.139, 12.894], [9.2, 7.28, 9.575], [2.111, 1.827, 14.293], [3.762, 1.669, 11.983], [8.123, 9.72, 14.758], [3.651, 5.474, 10.396], [6.685, 7.084, 13.067], [1.068, 1.866, 13.041], [6.573, 4.87, 8.703], [2.074, 9.091, 7.788], [9.156, 2.317, 12.568], [5.207, 1.14, 11.298], [7.88, 10.413, 13.298], [3.398, 1.152, 13.452], [7.866, 1.346, 12.526], [6.244, 4.941, 7.096], [4.938, 7.596, 7.138], [1.471, 7.997, 8.783], [6.199, 8.6, 7.41], [1.042, 6.544, 6.259], [1.518, 5.007, 5.975], [0.704, 3.779, 6.695], [1.173, 1.509, 17.513], [5.054, 1.444, 15.781], [6.464, 6.431, 21.708], [9.964, 3.908, 21.518], [4.638, 0.968, 17.65], [8.214, 5.315, 22.0], [8.21, 9.194, 23.453], [1.212, 2.568, 19.345], [6.464, 3.906, 21.516], [8.118, 2.59, 19.065], [2.964, 6.43, 21.709], [7.464, 2.676, 16.344], [4.713, 5.316, 22.0], [1.212, 0.068, 21.985], [8.217, 6.756, 23.52], [3.145, 5.112, 18.027], [9.963, 1.187, 21.7], [10.01, 2.703, 17.355], [8.203, 10.332, 19.926], [9.812, 5.273, 17.912], [6.382, 5.194, 18.045], [4.711, 9.195, 23.457], [4.714, 6.755, 23.523], [1.196, 5.105, 19.759], [6.461, 9.159, 21.504], [4.712, 3.942, 23.469], [9.964, 6.433, 21.698], [4.711, 1.5, 23.514], [9.964, 9.162, 21.502], [6.464, 7.905, 23.09], [1.194, 6.28, 17.984], [10.068, 0.234, 17.922], [2.964, 9.156, 21.503], [6.493, 3.762, 19.449], [9.902, 3.738, 19.243], [4.38, 6.564, 16.338], [0.013, 7.902, 17.961], [1.212, 5.316, 21.998], [9.964, 7.903, 23.085], [1.214, 3.942, 23.47], [1.213, 1.499, 23.516], [8.208, 7.913, 19.29], [2.964, 7.905, 23.09], [2.962, 1.182, 21.698], [4.78, 10.462, 19.745], [4.697, 6.515, 18.4], [9.963, 2.649, 23.098], [6.463, 2.648, 23.096], [6.892, 8.723, 15.137], [3.25, 4.544, 16.022], [8.212, 3.941, 23.472], [8.207, 5.068, 19.856], [2.962, 3.906, 21.514], [4.698, 5.036, 19.943], [2.354, 3.353, 14.702], [4.712, 0.066, 21.984], [1.208, 6.754, 23.52], [6.463, 1.183, 21.702], [8.04, 6.379, 18.005], [3.001, 3.629, 19.345], [8.213, 1.5, 23.518], [9.875, 9.278, 19.332], [1.22, 9.906, 19.947], [1.516, 0.963, 15.522], [1.516, 5.646, 16.135], [1.212, 9.194, 23.456], [6.533, 9.228, 19.272], [8.213, 0.069, 21.984], [2.904, 2.793, 17.3], [4.466, 5.614, 12.846], [3.101, 9.251, 19.413], [2.963, 2.648, 23.094], [9.099, 5.853, 13.252], [8.117, 7.042, 14.317], [2.718, 7.563, 18.454], [6.914, 9.11, 11.487], [4.871, 7.985, 19.724], [4.484, 9.457, 16.881], [0.428, 9.237, 15.965], [1.376, 5.109, 9.984], [8.161, 6.28, 15.918], [4.848, 2.598, 19.014], [6.333, 7.756, 17.632], [5.173, 8.195, 15.875], [6.115, 2.661, 15.053], [8.307, 1.42, 17.372], [6.681, 0.404, 17.905], [5.096, 4.09, 15.237], [9.931, 4.496, 15.681], [2.74, 0.295, 18.102]]}, "structure_after_r2SCAN": {"cell_angstrom": [10.5, 10.5, 29.0], "elements": "O O Si O Si O O O O O Si Si O O O O O O O Si O O Si O O O O O Si O O O O Si O Si O Si O O Si O O O Si O O O Si O Si Si Si Si Si O O O O O O O O O Si Si Si Si O Si O Si Hf O O O Hf Hf O O O O O O Hf Hf O O O O O O O O O O O O O O O Hf Hf O O Hf Hf O O Hf Hf O O O Hf O O Hf Hf Hf O Hf O O O O O Hf O O Hf Hf O Hf O O O O Hf Hf O O Hf Hf O Ti O Na O O Na Na O O O Ti Ti Ti O O Na O", "tags": "000100110111100000111011001101010000010101100100101111111100111110000000112212212121222121111221222222112111122221221122112121122211211112121112111111111111111111", "positions_angstrom": [[3.497, 2.172, 6.575], [4.709, 10.22, 8.902], [0.591, 2.062, 8.937], [7.397, 2.576, 9.446], [2.102, 1.363, 6.585], [1.678, 7.81, 5.477], [0.647, 2.047, 10.512], [3.737, 3.266, 11.938], [9.574, 1.588, 8.593], [8.243, 0.711, 10.948], [7.111, 4.053, 9.997], [9.62, 5.173, 11.649], [5.97, 4.235, 11.115], [1.025, 2.388, 5.92], [9.637, 4.157, 6.668], [4.038, 8.484, 6.129], [7.383, 0.137, 8.544], [5.687, 0.768, 6.735], [4.821, 7.674, 11.285], [4.508, 4.632, 11.609], [10.188, 6.28, 10.623], [10.448, 8.305, 9.21], [4.5, 1.016, 9.816], [8.471, 4.444, 10.774], [1.365, 6.654, 7.858], [8.922, 6.267, 8.289], [7.972, 7.822, 10.213], [2.361, 7.684, 10.11], [2.509, 8.99, 6.235], [6.93, 2.186, 13.134], [2.26, 10.498, 5.71], [3.099, 1.122, 10.634], [4.19, 7.248, 8.506], [8.236, 1.189, 9.412], [9.948, 6.637, 5.942], [6.011, 10.142, 7.876], [7.526, 5.428, 6.248], [3.877, 7.077, 10.095], [5.747, 3.474, 6.65], [4.708, 8.118, 13.998], [4.978, 2.168, 7.19], [9.51, 8.39, 14.156], [0.417, 4.158, 11.865], [4.911, 2.234, 8.833], [9.001, 5.64, 6.797], [9.035, 0.081, 15.653], [5.216, 6.1, 6.61], [1.629, 1.094, 8.134], [0.347, 2.538, 12.014], [0.963, 3.523, 8.297], [5.206, 7.115, 12.858], [9.252, 7.233, 9.594], [2.359, 1.702, 14.217], [3.952, 1.653, 11.976], [8.451, 9.576, 14.586], [3.732, 5.459, 10.397], [6.804, 6.928, 12.982], [1.359, 1.746, 12.93], [6.573, 4.87, 8.703], [2.074, 9.091, 7.788], [9.413, 2.204, 12.644], [5.356, 1.119, 11.229], [8.036, 10.346, 13.218], [3.691, 1.082, 13.437], [8.094, 1.29, 12.492], [6.244, 4.941, 7.096], [4.938, 7.596, 7.138], [1.471, 7.997, 8.783], [6.199, 8.6, 7.41], [1.042, 6.544, 6.259], [1.518, 5.007, 5.975], [0.704, 3.779, 6.695], [1.586, 1.346, 17.384], [5.474, 1.244, 15.613], [6.935, 6.243, 21.465], [10.435, 3.72, 21.275], [5.089, 0.834, 17.509], [8.685, 5.128, 21.757], [8.681, 9.007, 23.211], [1.64, 2.424, 19.169], [6.935, 3.719, 21.274], [8.557, 2.426, 18.845], [3.435, 6.243, 21.467], [7.901, 2.498, 16.131], [5.184, 5.129, 21.757], [1.683, -0.12, 21.743], [8.688, 6.568, 23.277], [3.572, 4.979, 17.794], [10.434, 1.0, 21.457], [10.449, 2.57, 17.155], [8.657, 10.161, 19.683], [10.257, 5.141, 17.68], [6.826, 5.025, 17.81], [5.182, 9.008, 23.215], [5.185, 6.567, 23.28], [1.649, 4.949, 19.514], [6.932, 8.971, 21.262], [5.183, 3.754, 23.226], [10.435, 6.246, 21.455], [5.183, 1.312, 23.272], [10.435, 8.974, 21.26], [6.936, 7.718, 22.848], [1.617, 6.171, 17.75], [10.464, 0.108, 17.744], [3.435, 8.969, 21.261], [6.943, 3.603, 19.218], [10.352, 3.6, 19.013], [4.808, 6.449, 16.125], [0.441, 7.785, 17.695], [1.684, 5.128, 21.756], [10.435, 7.716, 22.842], [1.685, 3.754, 23.228], [1.684, 1.312, 23.274], [8.671, 7.741, 19.082], [3.435, 7.717, 22.848], [3.434, 0.995, 21.456], [5.261, 10.305, 19.534], [5.139, 6.355, 18.203], [10.435, 2.462, 22.855], [6.934, 2.461, 22.854], [7.229, 8.593, 15.002], [3.598, 4.409, 15.82], [8.683, 3.754, 23.23], [8.655, 4.9, 19.615], [3.433, 3.719, 21.272], [5.148, 4.87, 19.701], [2.536, 3.242, 14.604], [5.183, -0.121, 21.742], [1.68, 6.567, 23.278], [6.934, 0.995, 21.459], [8.476, 6.218, 17.805], [3.423, 3.495, 19.115], [8.684, 1.312, 23.276], [10.324, 9.113, 19.116], [1.68, 9.732, 19.691], [1.81, 0.777, 15.398], [1.94, 5.597, 15.9], [1.683, 9.007, 23.214], [6.984, 9.051, 19.05], [8.684, -0.118, 21.742], [3.296, 2.667, 17.098], [4.471, 5.638, 12.878], [3.572, 9.094, 19.161], [3.434, 2.461, 22.852], [9.243, 5.653, 13.119], [8.334, 6.916, 14.145], [3.158, 7.39, 18.27], [6.936, 9.13, 11.473], [5.324, 7.812, 19.524], [4.879, 9.251, 16.943], [0.652, 9.158, 15.714], [1.529, 5.086, 9.909], [8.539, 6.164, 15.725], [5.294, 2.459, 18.793], [6.781, 7.588, 17.443], [5.525, 8.095, 15.765], [6.483, 2.534, 14.942], [8.755, 1.253, 17.204], [7.142, 0.248, 17.689], [5.432, 3.945, 15.091], [10.368, 4.397, 15.437], [3.196, 0.213, 17.943]]}, "run_times": ["melt and quench of 2 cells with the learned potential PET-MAD, 64 runs (162 atoms): 1,758 to 5,861 s each on 4 vCPUs (AMD EPYC, Intel Xeon).", "r²SCAN relaxation, 127 runs (162 atoms): 90 to 885 s each on 16 vCPUs (AMD EPYC, Intel Xeon).", "HSE06 single point, 4 runs (162 atoms): 445 to 780 s each on 16 vCPUs (AMD EPYC, Intel Xeon)."]}